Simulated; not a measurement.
{"formula": "SrAg2GeF8", "space_group": "P2/m", "property": "band gap under pressure", "method": {"name": "r²SCAN, from cells of slightly less and more volume with the shape and atoms relaxed, at 0 K", "program": "dft", "known_error": "In our tests of r²SCAN on nine mostly stiff crystals without moments, the gap's dE/d ln V was on average 1.0 eV from the measured one and its dE/dP 7 meV per GPa, though a soft crystal's error per GPa can be many times that."}, "notes": ["The remaining notes are on the crystal's structure and ground state.", "r²SCAN puts Cu's and Ag's filled d levels too high, so such a compound's gap is typically 1 to 2 eV too narrow, and can close."], "caution": "Some of these results are doubtful; see the notes after them.", "structure": {"cell": {"a": 4.37, "b": 7.218, "c": 5.602, "beta": 96.47}, "sites": [["Ag", "2i", 0, 0.2575, 0], ["Sr", "1g", 0.5, 0, 0.5], ["Ge", "1h", 0.5, 0.5, 0.5], ["F", "2m", -0.0013, 0, 0.2587], ["F", "2n", 0.1477, 0.5, 0.3045], ["F", "4o", 0.3754, 0.3146, 0.6866]], "relaxed_in": "r²SCAN", "starting_structure": "a calculated one from the Alexandria database"}, "values": {"gap_slope_with_pressure_meV_per_GPa": -3.2, "gap_slope_with_log_volume_eV": 0.13, "least_direct_gap_slope_with_log_volume_eV": 0.13, "hydrostatic_bulk_modulus_GPa": 39.3}, "ground_state": {"method": "r²SCAN", "program": "dft", "energy_above_hull_meV_per_atom": 69, "band_gap_eV": 2.19, "magnetic_order": "none"}, "notes_on_the_results": {"notes": ["With 2% less and more volume (steps of 0.02 in ln V), and the shape and atoms relaxed, the pressure changes by +0.84 and −0.73 GPa, which is a bulk modulus of 39.3 GPa. Each 1% of volume changes a by 0.47%, b by 0.00% and c by 0.43%, and the angles too.", "The r²SCAN gap changes by −1 meV when squeezed and by +5 meV when stretched, so dE/d ln V is 0.13 eV and dE/dP is −3.2 meV per GPa. The two sides differ, so that slope is rough.", "The gap stays direct, so the least direct gap has nearly the same slope.", "A slope of under 1 eV in the volume is within the method's error, so even its sign is unsure."]}, "run_times": {"this_property": ["r²SCAN relaxation in a fixed cell, 9 runs (12 atoms, 224 k-points): from 11 s (2 steps) to 20 s (4 steps) on 16 vCPUs (AMD EPYC), summing to 2.1 min.", "r²SCAN single point with band energies, 3 runs (12 atoms, 48 k-points, bands at 75 k-points): 16 to 18 s each on 4 vCPUs (AMD EPYC), summing to 52 s.", "Together these used 37 vCPU-minutes."]}}